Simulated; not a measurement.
{"formula": "Mg2CrF6", "space_group": "P4_2/mnm", "property": "magnetocrystalline anisotropy and orbital moments", "method": {"name": "r²SCAN with spin–orbit coupling, in the projected form, by second variation, without the spins' canting", "program": "dft", "known_error": "Our tests hardly cover such a crystal, and so don't give its error. r²SCAN has no unique form for spins that can tilt. On 60 random magnets with small cells, in the DFT code but with older PAW data and coarser k-meshes, the spin–orbit part in its multicollinear form, which we trust less, differed from the projected form's by a median of 21%, and had the other sign for 6."}, "notes": ["These values belong to the calculated collinear order, which may well not be the real one, and another order would have others.", "The anisotropy field is 2K/M, the magnetic hardness is √(K/μ₀M²), and the bound on the energy product is for a coercivity as large as that field.", "The anisotropy is for 0 K, and includes the dipolar energy. We haven't tested the orbital moments against measurements.", "The remaining notes are on the crystal's structure and ground state.", "In our tests on five chlorides and bromides, the gap in r²SCAN with a U was up to 1.5 eV too narrow. We have tested no fluoride, whose gap may be several eV too narrow.", "r²SCAN+U can choose the wrong magnetic order, or give one to a crystal that really has none."], "caution": "Some of these results are doubtful; see the notes after them.", "structure": {"cell": {"a": 4.634, "c": 9.571}, "sites": [["Mg", "4e", 0, 0, 0.332], ["Cr", "2a", 0, 0, 0], ["F", "4f", 0.3058, 0.3058, 0], ["F", "8j", 0.2976, 0.2976, 0.3229]], "relaxed_in": "r²SCAN+U (U = 1 eV on Cr)", "starting_structure": "a guess, made by putting other elements into a known structure and scaling its cell"}, "values": {"anisotropy_constant_MJ_per_m3": 0.2, "anisotropy_energy_meV_per_magnetic_atom": 0.13, "easy_axis": "c", "direction_is_clear_of_the_known_error": null, "anisotropy_field_T": 1.1, "magnetic_hardness_parameter": 1.1, "bound_on_the_energy_product_kJ_per_m3": 41, "spin_magnetisation_T": 0.45, "orbital_moments_μB": {"spins along c": {"Cr": -0.025}, "spins along a": {"Cr": -0.016}}}, "ground_state": {"method": "r²SCAN+U", "program": "dft", "energy_above_hull_meV_per_atom": 33, "magnetic_order": "ferromagnetic", "kind_of_order_is_decided_in_this_method": false}, "notes_on_the_results": {"notes": ["These values may be far off, even in sign, since it is an insulator whose Cr has 4 of one spin's d orbitals, and none of the other's, over 80% full.", "Spin–orbit coupling is added to the collinear state by second variation. In r²SCAN the spin moments within atomic spheres are Cr 3.17 μB. This calculation leaves out the U, so its moments and gap differ from the ground state's. Without spin–orbit coupling, and on a rough k-mesh, the gap is about 1.2 eV.", "The easy axis comes out as c. Spins at right angles to it, along a, cost 0.127 meV per magnetic atom more, so K = 0.197 MJ/m³. In our tests on insulators semilocal functionals have missed by as much as this K, so which direction is easiest is in some doubt.", "In meV per magnetic atom, the energy along a less that along c is made of +0.131 from spin–orbit coupling in second variation and −0.005 from the dipolar fields between the atoms (without a sample's shape). Half the change in each element's spin–orbit energy is Mg +0.000, Cr +0.144, F −0.011. That splits what two elements cause together equally between them, and would add up to the first part if second order were exact.", "Orbital moments are means over a site's atoms, projected on orthogonalised (Löwdin) atomic orbitals, in second variation, and positive where parallel to the atom's spin.", "The dipolar part is summed over the spin density of the run without spin–orbit coupling. It leaves out each atom's field on itself, taking an atom to be all the points that lie nearest to it. With touching spheres as the atoms, it would be −0.012 meV per magnetic atom, in place of −0.005.", "In its projected form, r²SCAN sees the spin density only along the direction that is being tested, so a tilt of the spins away from that direction has no exchange field. Symmetry lets the spins cant when they lie along some of these directions. The projected form leaves out the energy of that canting, which can exceed the whole anisotropy, and reverse its sign. Second variation in the multicollinear form, which includes canting but can also give an ion a false anisotropy, above all one of spin ½, would make the whole energy along a less that along c +0.155 meV per magnetic atom, in place of +0.127.", "The finest k-mesh has 600 points, with a smearing of 0.05 eV. The directions are compared by their free energies at that smearing. The PAW data and the cutoff, of 627 eV, are the defaults of the DFT code.", "The remaining notes are on the crystal's structure and ground state.", "The lowest calculated mixture of competing phases rests on the fitted energy of Cr, with which that metal's compounds are usually off by 0.1 eV for each of its atoms, and seldom by over 0.3. Alloys and other metal-rich compounds of Cr are left out in r²SCAN+U, and one of them might lower the mixture.", "The magnetic order is undecided, since the lowest states are too close to rank with confidence.", "The gap depends on the order: in r²SCAN+U and on the same k-points, another state, with opposed spins and no net moment, has a gap that is 0.13 eV wider."]}, "run_times": {"this_property": ["r²SCAN single point (18 atoms, 75 k-points, spin-polarised): 15 s on 4 vCPUs (Intel Xeon).", "NumPy and SciPy, dipolar sum over the spin density: 18 s on 4 vCPUs (Intel Xeon).", "r²SCAN single point with force-theorem magnetic anisotropy, continued from the converged state, 2 runs (18 atoms, 75 k-points, 600-point k-mesh for the non-self-consistent bands, spin-polarised): 2.9 to 3.6 min each on 4 vCPUs (Intel Xeon).", "Together these used 28 vCPU-minutes."]}}